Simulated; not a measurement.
{"material": "amorphous SiO₂/largely crystalline HfO₂ with an oxide layer of 75% P and 25% Ba", "family": "dipole layers between amorphous silica and largely crystalline hafnia", "design": {"dopant": "P", "codopant": "Ba", "share": 25}, "added_cations_1e14_per_cm2": {"Ba": 1.81, "P": 5.44}, "method": "Learned potentials made this structure. NEP89 quenched the two films, and PET-MAD relaxed them, and then, with every mass set to 25 u, melted the middle of the stack at 5000 K, held it at 3200 K for 4.5 ps, cooled it to 1400 K in 9 ps and then to 100 K, and relaxed it. r²SCAN at 500 eV (PAW, Γ point, dipole correction) then relaxed it for up to 12 steps, towards 0.12 eV/Å. Atoms tagged 0 stayed where the potentials put them, and those tagged 2 moved as one body. The undoped stacks' and crystalline oxides' values were calculated beforehand in the DFT code, with the same PAW files. A threshold shift is the vacuum step of a blank, which is the same stack with a layer of HfO₂, less this stack's. In trials with P alone, no chain of bonds joined the silica to the hafnia in 3 of 16 cells. The shift of such a cell is that of two separate faces with the oxide between them, and not of a bonded gate stack.", "check_against_measurements": "This method missed its check: for six elements, differences between mean shifts were 0.32 V off, where 0.25 was allowed and predicting no change gives 0.44. That supports a large change's direction, and not its size. The other quantities are unchecked. No measured shift was compared for Ba. No measured shift was compared for P.", "limits": "There is no silicon channel, gate metal or fixed charge, and the layer was put at the interface by hand. The potentials have no explicit long-range electrostatics. PET-MAD's energies favour large dipoles more than r²SCAN's do, so it probably exaggerates differences between layers. The slab's free faces can set its gap. The melt's height is fixed by an assumed volume for each oxide, which the added thickness mostly repeats.", "note": "This is one small glass. Its step scatters from glass to glass by 0.6 to 1.2 V, depending on the layer, so only the mean of many is a prediction. A state's shares are as the DFT code divides it among the atoms, and another division would give other shares.", "zero_of_the_shifts": "The blank only adds HfO₂ to HfO₂, which should shift nothing, yet its vacuum step lies 0.26 ± 0.05 V from that of the stack with no layer, for an unknown cause. So the zero of these shifts is unsure by about that much, and those from the blank were mostly more negative than the measured ones.", "threshold_shift_of_all_cells_V": {"mean": -0.817, "standard_error": 0.097, "cells": 127, "mean_from_the_stack_with_no_layer": -0.553}, "r2SCAN": {"vacuum_step_hafnia_less_silica_eV": -1.128, "slab_gap_eV": 3.669, "highest_filled_state_shares": {"Si": 0.0, "O": 0.95, "Hf": 0.05, "P": 0.0, "Ba": 0.0}, "lowest_empty_state_shares": {"Si": 0.0, "O": 0.36, "Hf": 0.63, "P": 0.0, "Ba": 0.0}, "threshold_shift_V": -0.566, "largest_force_left_eV_per_angstrom": 0.086, "dopants": {"Ba": {"effective_coordination_number": 4.42, "oxygen_bond_angstrom": 2.691, "share_of_its_oxygens_on_Si": 0.64, "share_of_its_oxygens_on_Hf": 0.36}, "P": {"effective_coordination_number": 3.96, "oxygen_bond_angstrom": 1.536, "share_of_its_oxygens_on_Si": 0.12, "share_of_its_oxygens_on_Hf": 0.83}}, "Si_O_Si_bridges": 44, "oxygens_on_one_Si": 8, "O_O_bonds": 0}, "structure_from_the_learned_potentials": {"cell_angstrom": [10.5, 10.5, 30.0], "elements": "Si O O O O O Si O O O O O Si Si O Si O O O Si O O O Si O Si Si Si O O Si Si O Si Si Si O O O Si Si O Si O O Si O O O O O Si O Si O O O O Si O Si O Si O O O O O O O O O O O O O O O Hf Hf O O O O O Hf Hf Hf Hf O O O O O O O Hf O Hf Hf O Hf O Hf Hf O O O O O Hf O O O O O O Hf O O O Hf O O Hf Hf O Hf O O Hf O Hf Hf O Hf O O O O O O Hf Hf O P O P O O P O P O O Ba O Ba O O P O O O O P O O O", "tags": "1101111100111111100001001000011101100010000010000010101010100010111001111112221212212121112122112122222122211121121221121211111222122122111222111111111111111111111111111", "positions_angstrom": [[9.589, 1.912, 11.567], [10.197, 3.328, 14.35], [5.498, 1.942, 7.721], [5.694, 6.283, 10.541], [8.022, 1.498, 11.361], [3.663, 7.822, 9.992], [2.576, 6.779, 9.392], [3.772, 3.492, 11.468], [8.62, 5.064, 6.621], [3.021, 6.167, 7.928], [1.313, 1.372, 15.026], [6.872, 3.978, 11.034], [5.214, 7.872, 10.531], [6.852, 2.567, 11.793], [3.102, 3.654, 14.859], [8.543, 6.132, 13.325], [2.435, 5.651, 10.579], [2.45, 4.68, 5.718], [6.457, 4.384, 7.95], [3.416, 8.642, 6.182], [3.221, 0.674, 7.361], [8.037, 5.755, 9.3], [1.993, 8.897, 6.978], [6.089, 3.212, 6.899], [7.904, 6.289, 11.871], [8.752, 9.887, 7.243], [2.376, 6.126, 6.413], [6.188, 8.374, 7.733], [5.011, 3.895, 5.895], [3.749, 1.509, 9.8], [2.789, 4.697, 11.83], [3.921, 1.848, 11.388], [9.232, 0.253, 5.944], [7.128, 5.548, 10.638], [10.496, 4.166, 13.004], [0.744, 7.982, 7.505], [3.233, 3.182, 7.714], [9.786, 8.64, 7.416], [1.154, 7.531, 9.046], [7.53, 5.58, 7.737], [8.826, 3.444, 6.522], [0.48, 1.343, 7.561], [0.002, 1.269, 6.002], [3.533, 9.895, 5.152], [1.468, 4.023, 12.437], [3.462, 3.5, 6.114], [7.404, 2.807, 6.051], [4.726, 8.61, 7.116], [8.807, 0.345, 8.563], [3.287, 2.171, 5.208], [5.334, 4.413, 14.097], [3.953, 1.818, 8.263], [10.12, 1.134, 12.918], [2.821, 0.724, 5.755], [3.108, 0.943, 12.368], [9.991, 2.781, 5.595], [5.546, 1.653, 11.654], [9.069, 2.975, 8.065], [6.804, 3.843, 14.502], [6.768, 6.92, 7.315], [9.789, 1.638, 8.622], [0.836, 6.633, 6.575], [10.335, 1.708, 14.505], [7.237, 9.408, 7.069], [5.426, 8.613, 11.924], [10.342, 1.699, 10.156], [7.787, 5.075, 14.255], [3.229, 7.18, 5.501], [1.272, 0.677, 5.241], [9.548, 3.507, 11.859], [7.104, 2.678, 13.412], [6.116, 8.563, 9.337], [3.461, 5.313, 18.646], [6.263, 3.583, 19.042], [8.684, 5.132, 21.141], [10.031, 5.448, 24.799], [1.974, 5.454, 24.838], [7.542, 3.705, 23.03], [7.8, 0.594, 20.216], [0.826, 0.198, 24.419], [7.642, 1.171, 18.278], [10.069, 3.697, 22.842], [1.976, 8.947, 24.838], [6.427, 6.01, 17.74], [4.776, 5.46, 24.78], [6.102, 2.265, 17.442], [3.407, 8.952, 23.304], [9.99, 3.707, 20.686], [5.055, 3.518, 20.762], [0.38, 9.508, 17.477], [4.778, 1.959, 24.782], [8.729, 2.164, 21.112], [10.068, 7.199, 22.842], [4.817, 7.204, 22.821], [9.253, 4.462, 18.737], [3.671, 2.036, 21.106], [8.659, 5.455, 23.326], [5.903, 5.47, 20.769], [8.659, 1.955, 23.326], [0.827, 7.2, 24.42], [7.544, 7.207, 23.03], [6.067, 0.208, 24.414], [4.776, 8.957, 24.778], [0.256, 5.407, 17.585], [0.828, 3.699, 24.421], [2.288, 0.2, 23.02], [4.816, 3.703, 22.825], [5.773, 0.382, 16.411], [9.264, 1.093, 15.544], [4.51, 0.023, 18.523], [6.069, 3.706, 24.413], [6.894, 3.264, 15.974], [3.865, 8.935, 21.254], [7.216, 5.457, 24.843], [1.538, 6.937, 17.605], [2.291, 3.703, 23.023], [10.032, 8.956, 24.798], [9.209, 10.484, 17.252], [1.18, 3.98, 16.774], [1.978, 1.949, 24.838], [6.094, 1.653, 20.654], [6.069, 7.207, 24.41], [6.292, 9.609, 20.657], [1.164, 4.87, 19.626], [5.532, 7.688, 20.883], [4.631, 6.657, 17.512], [1.534, 1.63, 18.15], [3.408, 1.952, 23.306], [7.219, 1.959, 24.848], [7.541, 0.209, 23.032], [7.398, 5.253, 19.367], [7.216, 8.958, 24.844], [3.407, 5.454, 23.306], [4.529, 0.216, 20.627], [2.288, 7.202, 23.019], [8.659, 8.958, 23.324], [8.232, 9.296, 18.747], [4.207, 2.677, 17.285], [0.942, 2.163, 20.523], [4.815, 0.205, 22.825], [10.036, 1.949, 24.794], [10.067, 0.196, 22.839], [1.239, 8.41, 18.865], [2.413, 2.4, 16.484], [2.228, 7.048, 20.145], [2.543, 5.588, 19.864], [4.7, 7.634, 19.175], [8.671, 8.32, 19.84], [1.716, 10.285, 19.831], [9.945, 0.742, 19.169], [3.902, 4.873, 14.503], [3.277, 0.249, 16.308], [9.498, 7.868, 15.376], [4.008, 5.931, 15.582], [3.313, 4.977, 21.06], [6.872, 9.937, 13.317], [9.966, 7.585, 19.454], [2.395, 9.693, 13.969], [8.601, 8.912, 16.071], [8.494, 7.559, 14.111], [4.52, 10.172, 17.005], [7.549, 7.296, 20.02], [3.391, 5.536, 13.158], [4.563, 8.65, 16.709], [0.263, 8.386, 14.778], [0.946, 1.084, 19.455], [8.836, 9.212, 21.073], [9.628, 6.572, 16.211], [10.097, 5.709, 13.204]]}, "structure_after_r2SCAN": {"cell_angstrom": [10.5, 10.5, 30.0], "elements": "Si O O O O O Si O O O O O Si Si O Si O O O Si O O O Si O Si Si Si O O Si Si O Si Si Si O O O Si Si O Si O O Si O O O O O Si O Si O O O O Si O Si O Si O O O O O O O O O O O O O O O Hf Hf O O O O O Hf Hf Hf Hf O O O O O O O Hf O Hf Hf O Hf O Hf Hf O O O O O Hf O O O O O O Hf O O O Hf O O Hf Hf O Hf O O Hf O Hf Hf O Hf O O O O O O Hf Hf O P O P O O P O P O O Ba O Ba O O P O O O O P O O O", "tags": "1101111100111111100001001000011101100010000010000010101010100010111001111112221212212121112122112122222122211121121221121211111222122122111222111111111111111111111111111", "positions_angstrom": [[9.721, 2.21, 11.481], [10.24, 3.785, 14.163], [5.498, 1.942, 7.721], [5.652, 6.365, 10.467], [8.162, 1.756, 11.412], [3.638, 7.908, 9.934], [2.581, 6.842, 9.348], [3.874, 3.585, 11.43], [8.62, 5.064, 6.621], [3.021, 6.167, 7.928], [1.493, 1.935, 14.846], [6.896, 4.125, 10.943], [5.18, 7.957, 10.506], [6.931, 2.766, 11.765], [3.617, 4.072, 14.73], [8.619, 6.441, 13.163], [2.453, 5.664, 10.451], [2.45, 4.68, 5.718], [6.457, 4.384, 7.95], [3.416, 8.642, 6.182], [3.221, 0.674, 7.361], [8.058, 5.829, 9.264], [1.993, 8.897, 6.978], [6.089, 3.212, 6.899], [7.858, 6.483, 11.774], [8.752, 9.887, 7.243], [2.376, 6.126, 6.413], [6.188, 8.374, 7.733], [5.011, 3.895, 5.895], [3.767, 1.541, 9.81], [2.898, 4.813, 11.721], [4.064, 1.948, 11.359], [9.232, 0.253, 5.944], [7.11, 5.689, 10.579], [10.578, 4.548, 12.79], [0.744, 7.982, 7.505], [3.233, 3.182, 7.714], [9.786, 8.64, 7.416], [1.139, 7.559, 9.043], [7.53, 5.58, 7.737], [8.826, 3.444, 6.522], [0.48, 1.343, 7.561], [0.002, 1.269, 6.002], [3.533, 9.895, 5.152], [1.591, 4.238, 12.432], [3.462, 3.5, 6.114], [7.404, 2.807, 6.051], [4.726, 8.61, 7.116], [8.807, 0.345, 8.563], [3.287, 2.171, 5.208], [5.642, 5.168, 13.819], [3.953, 1.818, 8.263], [10.404, 1.539, 12.786], [2.821, 0.724, 5.755], [3.376, 1.054, 12.435], [9.991, 2.781, 5.595], [5.696, 1.774, 11.533], [9.069, 2.975, 8.065], [6.902, 4.272, 14.386], [6.768, 6.92, 7.315], [9.789, 1.638, 8.622], [0.836, 6.633, 6.575], [10.517, 2.196, 14.311], [7.237, 9.408, 7.069], [5.356, 8.693, 11.895], [10.416, 1.79, 10.098], [8.088, 5.329, 14.185], [3.229, 7.18, 5.501], [1.272, 0.677, 5.241], [9.693, 3.832, 11.622], [7.06, 3.016, 13.37], [6.111, 8.624, 9.323], [3.631, 5.983, 18.208], [6.438, 4.323, 18.628], [8.803, 5.798, 20.663], [10.132, 6.146, 24.312], [2.074, 6.152, 24.351], [7.643, 4.403, 22.543], [7.906, 1.19, 19.818], [0.926, 0.896, 23.932], [7.886, 1.778, 17.877], [10.169, 4.395, 22.354], [2.076, 9.645, 24.351], [6.618, 6.738, 17.279], [4.876, 6.158, 24.293], [6.111, 2.704, 17.392], [3.507, 9.65, 22.816], [10.089, 4.354, 20.22], [5.1, 4.251, 20.23], [0.558, 10.085, 16.987], [4.878, 2.657, 24.294], [8.794, 2.836, 20.62], [10.168, 7.897, 22.355], [4.917, 7.902, 22.334], [9.411, 5.079, 18.293], [3.784, 2.714, 20.67], [8.76, 6.153, 22.839], [5.984, 6.171, 20.277], [8.759, 2.653, 22.838], [0.927, 7.898, 23.933], [7.645, 7.905, 22.543], [6.168, 0.906, 23.926], [4.876, 9.655, 24.29], [0.433, 6.01, 17.167], [0.928, 4.397, 23.933], [2.388, 0.898, 22.533], [4.916, 4.401, 22.338], [5.875, 1.044, 15.832], [9.377, 1.597, 15.26], [4.982, 0.605, 18.042], [6.169, 4.404, 23.926], [6.71, 3.792, 15.872], [3.922, 9.602, 20.764], [7.316, 6.155, 24.356], [1.671, 7.602, 17.206], [2.391, 4.401, 22.536], [10.132, 9.654, 24.31], [9.346, 11.019, 16.904], [1.454, 4.667, 16.331], [2.078, 2.647, 24.351], [6.128, 2.286, 19.88], [6.169, 7.905, 23.923], [6.363, 10.259, 20.276], [1.316, 5.514, 19.158], [5.612, 8.354, 20.401], [4.819, 7.321, 17.062], [1.289, 2.305, 17.673], [3.508, 2.65, 22.819], [7.319, 2.657, 24.361], [7.641, 0.907, 22.544], [7.561, 5.927, 18.903], [7.316, 9.656, 24.357], [3.507, 6.152, 22.818], [4.563, 0.879, 20.152], [2.388, 7.9, 22.532], [8.759, 9.656, 22.837], [8.276, 9.879, 18.335], [4.172, 3.151, 17.472], [1.022, 2.779, 20.099], [4.916, 0.903, 22.338], [10.136, 2.647, 24.307], [10.167, 0.894, 22.352], [1.375, 9.075, 18.456], [2.59, 2.998, 16.245], [2.352, 7.698, 19.714], [2.676, 6.256, 19.39], [4.779, 8.368, 18.669], [8.771, 8.943, 19.432], [2.057, 11.025, 19.29], [10.112, 1.051, 18.955], [4.166, 5.386, 14.235], [3.382, 0.825, 16.121], [9.452, 8.369, 15.046], [4.084, 6.542, 15.211], [3.417, 5.639, 20.596], [6.623, 10.196, 13.337], [10.09, 8.262, 19.052], [2.376, 9.993, 14.03], [8.599, 9.463, 15.711], [8.43, 7.896, 13.884], [4.743, 10.776, 16.542], [7.657, 7.927, 19.624], [3.515, 5.83, 12.884], [4.787, 9.275, 16.134], [0.169, 8.855, 14.348], [1.034, 1.688, 19.049], [8.909, 9.836, 20.658], [9.67, 7.148, 15.957], [10.19, 6.108, 12.911]]}, "run_times": ["melt and quench of 2 cells with the learned potential PET-MAD, 64 runs (169 atoms): 2,009 to 7,471 s each on 4 vCPUs (AMD EPYC, Intel Xeon).", "r²SCAN relaxation, 128 runs (169 atoms): 152 to 1,384 s each on 16 vCPUs (AMD EPYC, Intel Xeon).", "HSE06 single point, 4 runs (169 atoms): 619 to 763 s each on 16 vCPUs (AMD EPYC)."]}